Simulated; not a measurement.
{"formula": "Zn2SiAs3", "space_group": "Imm2", "property": "relaxed structure and formation energy", "method": {"name": "r²SCAN", "program": "dft", "known_error": "On compounds other than oxides and halides in our tests, it missed measured formation enthalpies by 0.06 eV per atom and volumes by 1.6% on average. Its competing phases and elements may have used any of our builds. Put on one zero, their energies agreed within 0.13 meV per atom in nine of ten, but about one magnetic run in fifty ended in another state."}, "notes": ["A learned potential took the relaxation's first steps, and DFT finished it. No distortion of lower symmetry was looked for, except any that an order of spins or orbitals brings, so the crystal may be unstable against one.", "The hull is built from a list of measured and predicted phases of these elements, in the same method. Most of those were relaxed by a learned potential and then loosely by DFT, which in a few left the potential's cell as it was.", "The states at the Fermi level are averaged over about 0.1 eV.", "A label such as As1 counts that element's sites, in the structure's order.", "The formation energy is relative to hcp Zn, diamond Si and black As (not its usual form).", "Our list of phases has no other structure of this formula, so none was compared."], "values": {"formation_energy_eV_per_atom": -0.206, "energy_above_hull_meV_per_atom": 54, "cohesive_energy_eV_per_atom": 2.91, "band_gap_eV": 0.0, "states_at_fermi_level_per_eV_per_atom": 0.19, "unenhanced_sommerfeld_coefficient_mJ_per_K2_per_mol_of_atoms": 0.44, "density_g_per_cm3": 4.93, "volume_Å3_per_atom": 21.51, "magnetic_order": "none", "dimensions_of_bonding": 3, "is_polar": true, "nearest_neighbours_Å": {"Si–As": 2.35, "Zn–As": 2.44}, "neighbours": {"Zn": "4 As (1 at 2.44, 1 at 2.46 and 2 at 2.47 Å) [ZnAs₄ tetrahedron, angles 94 to 113°]", "Si": "4 As at 2.35 Å [SiAs₄ tetrahedron, angles 101 to 113°]", "As1": "2 Si at 2.35 Å and 2 Zn at 2.46 Å", "As2": "1 Si at 2.35 Å and 3 Zn (1 at 2.44 and 2 at 2.47 Å)"}, "shortest_distances_of_other_pairs_Å": {"Zn–Zn": 3.62, "Si–Si": 3.62, "Zn–Si": 3.99}, "lowest_mixture_of_other_formulas": [{"formula": "ZnSiAs2", "space_group": "I-42d", "share_of_atoms": 0.667, "formation_energy_eV_per_atom": -0.279, "structure_is_from": "the Materials Project"}, {"formula": "Zn3As2", "space_group": "I4_1/acd", "share_of_atoms": 0.208, "formation_energy_eV_per_atom": -0.221, "structure_is_from": "the Materials Project"}, {"formula": "ZnAs2", "space_group": "P2_1/c", "share_of_atoms": 0.125, "formation_energy_eV_per_atom": -0.223, "structure_is_from": "the Materials Project"}], "energy_above_that_mixture_meV_per_atom": 54}, "structure": {"cell": {"a": 3.622, "b": 12.006, "c": 5.937}, "sites": [["Zn", "4d", 0, 0.3353, 0], ["Si", "2a", 0, 0, 0.0016], ["As", "2b", 0, 0.5, 0.7549], ["As", "4d", 0, 0.1629, 0.7832]], "relaxed_in": "r²SCAN", "before_relaxation": {"source": "a calculated one from the Alexandria database", "space_group": "Imm2", "cell": {"a": 3.673, "b": 12.157, "c": 5.998}, "sites": [["Zn", "4d", 0, 0.3355, 0], ["Si", "2a", 0, 0, 0.0008], ["As", "2b", 0, 0.5, 0.7539], ["As", "4d", 0, 0.1632, 0.7834]]}}, "notes_on_the_results": {"notes": ["Through its 4 As, Zn shares corners with 7 Zn (Zn–As–Zn 94 to 111°) and 5 Si. Through its 4 As, Si shares corners with 10 Zn and 2 Si (Si–As–Si 101°).", "No lower state came from starting with parallel spins."]}, "run_times": {"relaxation_and_ground_state": ["The learned potential PET-MAD, first guess at the structure, which DFT may not use (6 atoms): 10 s on 4 vCPUs (AMD EPYC).", "r²SCAN single point, 5 runs (6 atoms): from 10 s (240 k-points, light settings) to 22 s (648 k-points) on 4 vCPUs (AMD EPYC), summing to 80 s.", "r²SCAN relaxation (6 atoms, 320 k-points, 6 steps): 33 s on 4 vCPUs (AMD EPYC).", "r²SCAN single point with band energies (6 atoms, 432 k-points, bands at 249 k-points): 11 s on 16 vCPUs (AMD EPYC).", "Together these used 11 vCPU-minutes."]}}